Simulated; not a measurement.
{"formula": "Mo3N2", "space_group": "R-3m", "property": "barrier to an atom's migration", "of": {"atom": "N", "mechanism": "interstitial", "path": "the easiest"}, "method": {"name": "r²SCAN in a supercell, on paths from nudged elastic bands in the learned potential PET-MAD", "program": "The DFT code, with UPET 0.3.1 and ASE 3.30 for the paths", "known_error": ""}, "notes": ["The barrier is the least energy, above the lowest form of one isolated interstitial, at which the hops that were found join into an endless path. The energy to make the interstitial, its binding to other defects, and zero-point motion are left out.", "The supercell has 80 atoms and repeats every 10.3 Å, with the crystal's lattice held. The interstitial is neutral, since the crystal is a metal.", "The potential's own figures, the hops' lengths and the size corrections come from structures that the learned potential PET-MAD relaxed and DFT didn't. The potential was trained on r²SCAN.", "Each energy has its own size correction, for the strain between the defect and its periodic copies, which the potential finds in a cell of 320 atoms.", "The search follows a limited number of forms and hops, and can miss a lower path.", "Fixed settings of the search for hops, unless a run says otherwise: BFGS relaxes the defect's forms to 0.015 eV/Å or for 150 steps, whichever comes first. Each hop is first relaxed halfway along, in up to 5 of the roomiest ways past the atoms in between. Only hops that may bear on a barrier, and a few more, get a band, by one of those ways. Another way gets one only if its middle lies below that band's top, so a lower way can be missed. A band starts with 5 to 9 images between its ends, and has springs of 1 eV/Å² and the improved tangent. FIRE moves it to 0.3 eV/Å or for 25 steps, and then, with its top image climbing and looser limits for the others, to 0.04 eV/Å or for 80 steps. A band that passes a resting place is split there. A top image that hasn't settled is then moved on its own, by BFGS. A hop is given up if its ends relax to other places, if over 0.12 eV/Å is left on its top image, or if an atom jumps over 2.2 Å between images. In a larger cell BFGS relaxes each form and saddle to 0.01 eV/Å or for 110 steps, with a saddle kept from moving along its unstable mode, or along its band if none is found. It counts as lost there if its fastest atom's distance to one of its 4 nearest neighbours changes by over 0.3 Å. Any band still running 120 minutes into the search is stopped, and so is any relaxation at 180 minutes.", "Fixed settings of the denser bands in PET-MAD: up to 12 hops that still have no saddle, and may decide the easiest path or the barrier that was asked for, get such bands from two starts, and keep the lower. Those have 7 to 35 images between their ends, whatever number the run has set, and springs of 5 eV/Å². FIRE moves them whole for up to 250 steps, and only then do their top images climb, by BFGS. They are given up 220 minutes into the search, and in this potential the search's other two limits on time are 180 minutes longer than usual.", "Fixed settings of DFT's correction of a hop: it takes up to 10 quasi-Newton steps, which start from the potential's force constants and move no atom over 0.2 Å. They end once the next is predicted to change the energy by under 0.02 eV, or 0.06 after the last that is allowed, and that change is added. A saddle whose first forces reach 0.15 eV/Å (rms) is also tested by a step off it, if any step is left."], "caution": "Some of these results are doubtful; see the notes after them.", "structure": {"cell": {"a": 2.851, "c": 23.88}, "sites": [["Mo", "3a", 0, 0, 0], ["Mo", "6c", 0, 0, 0.1178], ["N", "6c", 0, 0, 0.2724]], "relaxed_in": "r²SCAN", "starting_structure": "a calculated one from the Open Quantum Materials Database"}, "values": {"barrier_eV": 2.93, "path_crosses_the_crystal": "in the ab plane", "hops_calculated_in_DFT": [{"between": "two like interstitial sites", "length_Å": 2.85, "direction": "along a", "saddle_above_the_lowest_form_eV": 2.93}], "neighbours_of_the_moving_atom": {"at_the_limiting_saddle": "3 Mo at 1.82 to 1.97 Å, 2 more Mo at 2.41 to 2.47 Å and 2 N at 2.59 to 3.01 Å", "nearest_other_atom_there": "Mo at 2.83 Å", "nearest_Mo_there_had_they_not_moved": "1.53 to 1.91 Å"}, "size_correction_in_the_barrier_eV": -0.15, "by_the_learned_potential_alone": {"barrier_eV": 2.62, "energies_along_the_limiting_hop_without_size_correction_eV": [0.0, 1.45, 2.75, 2.52, 2.37, 2.55, 2.77, 1.32, 0.0], "limiting_hop_bows_by_Å": 0.9}}, "ground_state": {"method": "r²SCAN", "program": "dft", "energy_above_hull_meV_per_atom": 15, "magnetic_order": "none"}, "notes_on_the_results": {"notes": ["In PET-MAD the perfect supercell is slightly unstable: relaxed from small random shifts, its atoms end up to 0.11 Å from their sites, and its energy falls by 7.0 meV per atom, or 0.56 eV in all. The hops are those of the distorted supercell, with one of each kind standing for the rest.", "As the potential relaxes it, without DFT, the interstitial is at (0.33, 0.67, 0.17), with 6 Mo at 2.08 Å and 6 N at 2.93 to 3.08 Å.", "In the potential, and before any correction for the cell's size, the limiting hop has a resting place on the way, 0.39 eV below the saddle.", "On the potential's interstitial and saddle, r²SCAN found forces of 0.71 eV/Å (rms). Relaxing them in r²SCAN moved atoms by up to 0.10 Å. That took 2 steps for the interstitial and 3 steps for the saddle.", "No barrier is given for all three directions, since the search in the learned potential found no path in all three directions among the hops of up to 6.3 Å that it screened. Longer hops, and paths by way of any but the lowest few resting places, weren't tried.", "In the supercell the potential has 2.77 eV for the saddle that limits its own easiest path, and on the same structures, with no atom moved, a second potential, PET-OMat, has 2.38 eV."]}, "run_times": {"this_property": ["The learned potential PET-MAD, relaxations and nudged elastic bands for an interstitial's hops, then single points of the smaller cell in PET-OMat (81 atoms, at least 1 path, minima and saddles relaxed again with 321 atoms): 38 min on 16 vCPUs (AMD EPYC).", "The learned potential PET-MAD, finite-difference Hessian to precondition DFT's steps, 2 runs (81 atoms): 91 s each on 4 vCPUs (AMD EPYC).", "r²SCAN single point, 8 runs (81 atoms, 4×4×4 k-mesh): 2.2 to 3.7 min each on 16 vCPUs, summing to 22 min.", "Together these used 16 vCPU-hours."]}}